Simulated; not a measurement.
{"formula": "Ni6Al2B", "space_group": "Fm-3m", "property": "Bader charges", "method": {"name": "r²SCAN, with Bader's analysis of the density", "program": "our DFT code", "known_error": "In our tests on over 100 crystals, our DFT code's and VASP's mean charges of an element differed by 0.01 e in the median, and by about 0.3 e at most, in perchlorates, where our DFT code's match a calculation with all the electrons."}, "notes": ["A Bader charge is not an oxidation state: in a salt it's usually smaller, and in an alloy it also counts how the atoms share the space.", "Our own script averages the atoms' charges, and gives any maximum of the density on a bond between two like atoms of a non-metal or metalloid to those atoms.", "Electrons between the atoms, as in an electride, count as an atom's unless the density has a maximum there."], "structure": {"cell": {"a": 7.259}, "sites": [["Ni", "24e", 0.26, 0, 0], ["Al", "8c", 0.25, 0.25, 0.25], ["B", "4a", 0, 0, 0]], "relaxed_in": "r²SCAN", "starting_structure": "a calculated one from the Alexandria database"}, "values": {"mean_charges_e": {"Ni": -0.59, "Al": 1.87, "B": -0.19}, "mean_basin_volumes_Å3": {"Ni": 12.8, "Al": 6.1, "B": 6.4}}, "ground_state": {"method": "r²SCAN", "program": "our DFT code", "energy_above_hull_meV_per_atom": 13, "magnetic_order": "none"}, "run_times": {"this_property": ["Our DFT code, r²SCAN single point with Bader charges (9 atoms, 1,024 k-points): 33 s on 4 vCPUs (AMD EPYC)."]}}